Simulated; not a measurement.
{"formula": "Sr3YFeO6", "space_group": "R-3c", "property": "surface energy and band edges", "of": {"face": "(0 2 -2 1)", "terminations": ["O (out of SrYO2), with O at 0.35 Å, Sr2Fe at 0.96 Å, O at 1.27 Å, O at 1.57 Å, SrYO2 at 1.95 Å, O at 2.34 Å, O at 2.63 Å, Sr2Fe at 2.95 Å, O at 3.26 Å, O at 3.56 Å, SrYO2 at 3.94 Å, O at 4.33 Å, O at 4.62 Å, Sr2Fe at 4.93 Å, O at 5.25 Å, O at 5.54 Å, SrYO2 at 5.93 Å and O at 6.32 Å beneath it as cut", "O, with SrYO (out of SrYO2) at 0.69 Å and O at 1.07 Å beneath it as cut"]}, "method": {"name": "r²SCAN+U (U = 2.5 eV on Fe) on a slab", "program": "dft"}, "notes": ["The cut isn't flat, but goes round some atoms.", "The cut breaks 25.2 Sr–O (2.53 to 2.75 Å), 2.5 Y–O (2.27 Å) and 1.3 Fe–O (2.06 Å) bonds per nm², for the two new faces together.", "The slab's two sides differ, so its energy and stress are their means, and any pair of numbers is in the order of the terminations.", "With a U, the d or f electrons at a face may have several states, and no other was sought.", "The slab is bare and stoichiometric. A learned potential (PET-OMat) chose its cut and starting positions, from which r²SCAN+U relaxed it, with its middle held.", "The remaining notes are on the crystal's structure and ground state.", "In our tests on oxides, the gap in r²SCAN with a U missed measured ones by 0.5 eV on average, and was about as often too wide as too narrow.", "r²SCAN+U can choose the wrong magnetic order, or give one to a crystal that really has none."], "caution": "Some of these results are doubtful; see the notes after them.", "structure": {"cell": {"a": 9.804, "c": 11.37}, "sites": [["Sr", "18e", 0.3664, 0, 0.25], ["Fe", "6b", 0, 0, 0], ["Y", "6a", 0, 0, 0.25], ["O", "36f", 0.021, 0.176, 0.3889]], "relaxed_in": "r²SCAN+U (U = 2.5 eV on Fe)", "starting_structure": "a guess, made by putting other elements into a known structure and scaling its cell", "slab": {"atoms": 132, "thickness_A": 23.9, "surface_cell": {"a": 9.46, "b": 9.46, "gamma": 62.4}}}, "values": {"mean_surface_energy_J_per_m2": null, "ionisation_energy_eV": null, "electron_affinity_eV": null}, "ground_state": {"method": "r²SCAN+U", "program": "dft", "energy_above_hull_meV_per_atom": 27, "magnetic_order": "antiferromagnetic"}, "notes_on_the_results": {"notes": ["The slab, or the cell that it's set against, may not have kept the crystal's state of spins and orbitals, since the slab has under a quarter of that cell's gap. So its figures are unreliable, and none is given as a value."], "on_the_method": {"known_error": "None applies, since it gives no value."}}, "run_times": {"this_property": ["The learned potential PET-OMat, first guess at the structure, which DFT may not use (44 atoms): 9 s on 4 vCPUs (AMD EPYC).", "The learned potential PET-OMat, screening and relaxations of candidate slabs, 4 runs: from 60 s (at most 96 atoms, 1 face) to 6.4 min (at most 200 atoms, 7 faces) on 16 vCPUs, summing to 11 min.", "r²SCAN+U relaxation in a fixed cell, 6 runs (spin-polarised, cell with vacuum): from 3.3 min (88 atoms, 4 k-points, 8 steps) to 11 min (220 atoms, 4 k-points, 4 steps) on 16 vCPUs, summing to 44 min.", "r²SCAN+U relaxation in a fixed cell (132 atoms, 16 k-points, spin-polarised, cell with vacuum, 9 steps): 12 min on 32 vCPUs (AMD EPYC).", "r²SCAN+U single point, 16 runs (spin-polarised): from 35 s (44 atoms, 30 k-points) to 17 min (88 atoms, 36 k-points, cell with vacuum) on 16 vCPUs, summing to 1.9 h.", "r²SCAN+U single point, 5 runs (spin-polarised): from 6.1 min (44 atoms, 360 k-points) to 30 min (132 atoms, 36 k-points, cell with vacuum) on 32 vCPUs, summing to 87 min.", "r²SCAN+U single point with band energies, 3 runs (spin-polarised): from 10 s (44 atoms, 16 k-points, bands at 1 k-point) to 9.9 min (220 atoms, 6 k-points, bands at 14 k-points, cell with vacuum) on 16 vCPUs (AMD EPYC), summing to 17 min.", "HSE06 single point with band energies (44 atoms, 16 k-points, bands at 2 k-points, spin-polarised): 3.1 min on 32 vCPUs (Intel Xeon).", "HSE06 single point, 2 runs (spin-polarised, cell with vacuum): 4.8 min (88 atoms, 4 k-points) and 13 min (132 atoms, 2 k-points) on 16 vCPUs.", "HSE06 single point, with its SCF unconverged (88 atoms, 9 k-points, spin-polarised, cell with vacuum): 20 min on 32 vCPUs (AMD EPYC).", "HSE06 single point, unfinished (88 atoms, 9 k-points, spin-polarised, cell with vacuum): 20 h on 32 vCPUs (Intel Xeon).", "Together these used 759 vCPU-hours.", "These runs were for 5 cuts of its faces together."]}}